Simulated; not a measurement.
{"formula": "K3NpTi2Se6", "space_group": "C2/m", "property": "magnetic ground state among collinear orders", "method": {"name": "r²SCAN+rVV10", "program": "dft", "known_error": "On compounds of Ce, Yb and the actinides in our tests, it told rightly whether a magnet has a net moment or is an antiferromagnet in 29 of 41, and gave moments to 30 of 43 that have no magnetic order."}, "notes": ["The moments are spins alone, and a site's is that within a sphere whose radius is about 0.4 of its atom's shortest bond.", "A label such as Se1 counts that element's sites, in the structure's order.", "The values with spin–orbit coupling rest on a further run, with no atom moved and the spins started along c. All the others leave it out. A small change in an actinide's spin doesn't show that the coupling matters little.", "A partly filled 5f shell has several states in r²SCAN, and a calculation can end in one that is up to 0.1 eV per atom above the lowest, with another gap and another ranking of the magnetic orders.", "The moments on neptunium are the spins alone, without the orbital moment, which opposes the spin and is usually as large or larger. The real moments on neptunium, and their order, may be quite different, or they may vanish.", "r²SCAN puts the filled 5f levels of neptunium too high and the empty ones too low, so the real gap may be much wider than r²SCAN's."], "caution": "Some of these results are doubtful; see the notes after them.", "structure": {"cell": {"a": 6.9, "b": 12.06, "c": 7.864, "beta": 106.83}, "sites": [["K", "2a", 0, 0, 0], ["K", "4g", 0, 0.3397, 0], ["Np", "2d", 0, 0.5, 0.5], ["Ti", "4h", 0, 0.1674, 0.5], ["Se", "4i", 0.2072, 0, 0.6951], ["Se", "8j", 0.251, 0.323, 0.6991]], "relaxed_in": "r²SCAN+rVV10", "starting_structure": "a calculated one from the Alexandria database"}, "values": {"magnetic_order": "ferromagnetic", "kind_of_order_is_decided_in_this_method": false, "net_moment_μB_per_formula_unit": 6.0, "magnetisation_T": 0.22, "site_moments_μB": {"Np": 3.63, "Ti": 0.93, "Se1": -0.04, "Se2": -0.04}, "with_spin_orbit": {"sizes_of_spin_moments_μB": {"Np": 3.45, "Ti": 0.95}, "net_spin_moment_μB_per_formula_unit": 5.88}, "without_it_on_the_same_k_points": {"sizes_of_spin_moments_μB": {"Np": 3.63, "Ti": 0.93}, "net_spin_moment_μB_per_formula_unit": 6.0}, "list_of_orders_from_another_structure_or_filling": [{"order": "spins opposed in none of the Ti–Ti pairs at 3.94 Å, none of the Np–Ti pairs at 3.96 Å and all of the Ti–Ti pairs at 7.84 Å", "energy_meV_per_magnetic_atom": -0.3}, {"order": "parallel spins", "energy_meV_per_magnetic_atom": 0}, {"order": "spins opposed in all of the Ti–Ti pairs at 3.94 Å, all of the Np–Ti pairs at 3.96 Å and none of the Ti–Ti pairs at 7.84 Å", "energy_meV_per_magnetic_atom": 13.1}, {"order": "Np opposed to Ti (spins opposed in none of the Ti–Ti pairs at 3.94 Å, all of the Np–Ti pairs at 3.96 Å and none of the Ti–Ti pairs at 7.84 Å) (2.7 μB on Np)", "energy_meV_per_magnetic_atom": 117}]}, "ground_state": {"method": "r²SCAN+rVV10", "program": "dft", "energy_above_hull_meV_per_atom": 28}, "notes_on_the_results": {"notes": ["A run with spin–orbit coupling can settle in several states, so it was started both afresh and from the saved density of a run without the coupling. The start from the density gives the values with the coupling, since it ended 60 meV per Np atom below the fresh start, which had no gap, or one under 0.05 eV. These starts can't rule out a still lower state. Each run that read the density was on the DFT code, and its time includes a repeat of the run that saved it.", "By their coarse meshes of k-points, the list's energies can be several meV off.", "The runs in the list of orders had another structure, spin state or filling of the orbitals than the ground state, so their energies don't measure the coupling of its spins.", "The magnetic order is undecided, since an order that lay near or below parallel spins in rougher runs has no final run on this structure. The values are for the lowest that has one.", "This is the lowest state found from 13 collinear starts. The list's distances and energies, per Np or Ti atom, are from rougher runs with fewer k-points, on the structure to which parallel spins first relaxed. With the two compared states relaxed and with the full k-points, the best other state (spins opposed in none of the Ti–Ti pairs at 3.94 Å, half of Np–Ti at 3.96 Å and all of Ti–Ti at 7.84 Å) lies 22 meV per Np or Ti atom higher. The list leaves out further states, from +13.2 up.", "Parallel spins gain 38 meV per Np or Ti atom in another structure, to which an opposed order led. Much of that gain may come from another filling of the f orbitals, and not from the atoms' moves.", "Another order, which lay 0.3 meV per Np or Ti atom below parallel spins in the rougher runs, has no final run on this state's structure. So their lead may be smaller."]}}